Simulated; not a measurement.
{"formula": "Na2InUBr8", "space_group": "P2/m", "property": "band gap", "method": {"name": "HSE06, without phonons or spin–orbit coupling", "program": "dft", "known_error": "We have no test on such magnets, and in our tests on four magnetic dioxides of actinides HSE06 missed the measured gap by 0.3 eV on average."}, "notes": ["HSE06 with spin–orbit coupling isn't set up here for magnets.", "Spin–orbit coupling, which is left out, splits a partly filled f shell, and may change this gap markedly.", "The remaining notes are on the crystal's structure and ground state.", "The ground state's moments on uranium are the spins alone, without the orbital moments that spin–orbit coupling brings. The real moments on uranium, and their order, may be quite different, or they may vanish.", "The ground state's two gaps alone don't show whether spin–orbit coupling has inverted the bands.", "r²SCAN+U can choose the wrong magnetic order, or give one to a crystal that really has none."], "caution": "The crystal's structure or ground state is in some doubt; see the notes after the results.", "structure": {"cell": {"a": 6.651, "b": 8.572, "c": 6.898, "beta": 93.34}, "sites": [["Na", "2i", 0, 0.2427, 0], ["In", "1g", 0.5, 0, 0.5], ["U", "1h", 0.5, 0.5, 0.5], ["Br", "2m", 0.2624, 0, 0.1812], ["Br", "2n", 0.2384, 0.5, 0.1557], ["Br", "4o", 0.2705, 0.2331, 0.652]], "relaxed_in": "r²SCAN+U (U = 1 eV on uranium)", "starting_structure": "a calculated one from the Alexandria database"}, "values": {"band_gap_eV": 1.15, "gap_type": "direct", "valence_top_at": "Γ", "conduction_bottom_at": "Γ", "least_direct_gap_eV": 1.15, "band_gap_with_spin_orbit_eV": null, "sizes_of_the_largest_moments_within_atomic_spheres_μB": {"U": 2.74}}, "ground_state": {"method": "r²SCAN+U", "program": "dft", "energy_above_hull_meV_per_atom": 49, "band_gap_eV": 0.62, "band_gap_with_spin_orbit_eV": 0.39, "magnetic_order": "ferromagnetic", "kind_of_order_is_decided_in_this_method": false}, "notes_on_the_results": {"notes": ["Both edges belong to the majority spin.", "The remaining notes are on the crystal's structure and ground state.", "The crystal's relaxation moved far from the starting structure.", "The magnetic order is undecided, since the lowest states are too close to rank with confidence."]}, "run_times": {"this_property": ["HSE06 single point with band energies, 2 runs (12 atoms, 24 k-points, bands at 6 k-points, spin-polarised): 5.8 min each on 16 vCPUs (Intel Xeon).", "PBEsol+U single point, 2 runs (12 atoms, 8 k-points, spin-polarised): 16 s to 1.8 min each on 4 vCPUs (Intel Xeon).", "PBEsol+U search for the lowest filling of the orbitals (12 atoms, 8 k-points, spin-polarised, light settings): 59 s on 4 vCPUs (Intel Xeon).", "Together these used 3.3 vCPU-hours."]}}